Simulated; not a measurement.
{"formula": "ScMgTi", "space_group": "P4/nmm", "property": "electric field gradients and quadrupole couplings", "method": {"name": "r²SCAN", "program": "dft", "known_error": "In our tests on 74 crystals, none a known magnet or with a U, 83 quadrupole couplings lay typically 10% from the measured ones, but small ones can be far off, and in four salts with nearly degenerate d orbitals Fe's Mössbauer splittings were mostly 1.6 to 3 times too large."}, "notes": ["The gradients are for atoms at rest. Vzz is the tensor's principal value of largest size. A coupling is the size of eQVzz/h, for the isotope's tabulated quadrupole moment Q (Stone, IAEA, INDC(NDS)-0833, 2021).", "The gradients are those of the magnetic state, whose order, uneven filling of the orbitals or slight distortion can give a site a gradient or an asymmetry that the structure's symmetry forbids. Where it makes a site's atoms differ, the largest is given. An NQR line leaves out the hyperfine field of that order, which would split it.", "The remaining notes are on the crystal's structure and ground state.", "r²SCAN can give a metal moments that are too large, or that the real one lacks, and can choose the wrong order."], "caution": "Some of these results are doubtful; see the notes after them.", "structure": {"origin_choice": 2, "cell": {"a": 3.158, "c": 12.915}, "sites": [["Sc", "2c", 0.25, 0.25, 0.2324], ["Mg", "2c", 0.25, 0.25, 0.5847], ["Ti", "2c", 0.25, 0.25, 0.9275]], "relaxed_in": "r²SCAN", "starting_structure": "a calculated one from the Alexandria database"}, "values": {"sites": {"Sc": {"Vzz_1e21_V_per_m2": -0.31, "asymmetry": 0.89, "Vzz_axis": "at right angles to c", "isotope": "45Sc", "quadrupole_coupling_size_MHz": 1.63, "highest_NQR_line_MHz": 0.32}, "Mg": {"Vzz_1e21_V_per_m2": 0.02}, "Ti": {"Vzz_1e21_V_per_m2": -0.36, "asymmetry": 0.85, "isotope": "49Ti", "quadrupole_coupling_size_MHz": 2.12, "highest_NQR_line_MHz": 0.419}}}, "ground_state": {"method": "r²SCAN", "program": "dft", "energy_above_hull_meV_per_atom": 54, "magnetic_order": "antiferromagnetic"}, "notes_on_the_results": {"notes": ["At Mg and Ti, a coarser mesh of k-points may change the gradient by up to a quarter, or by 0.04 × 10²¹ V/m² where it is small.", "At Mg the asymmetry comes out as 0.62, and 25Mg's coupling and highest NQR line as 0.086 and 0.024 MHz. Only Vzz is given as a value, and it shows only that the gradient is near zero, since in a metal so small a one may be mostly the k-mesh's noise.", "Where the asymmetry is near 1, Vzz's sign and axis say little.", "The remaining notes are on the crystal's structure and ground state.", "In its magnetic order, a distortion strains the crystal by up to 0.8%, which is averaged out in the structure that is given."]}, "run_times": {"this_property": ["r²SCAN single point with electric field gradients, 2 runs (12 atoms, spin-polarised): 26 s (378 k-points) and 58 s (726 k-points) on 16 vCPUs (AMD EPYC)."]}}